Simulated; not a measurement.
{"formula": "NaMn5S8", "space_group": "P1", "property": "relaxed structure and formation energy", "method": {"name": "r²SCAN", "program": "dft", "known_error": "On compounds other than oxides and halides in our tests, it missed measured formation enthalpies by 0.06 eV per atom and volumes by 1.6% on average. Its competing phases and elements may have used any of our builds. Put on one zero, their energies agreed within 0.13 meV per atom in nine of ten, but about one magnetic run in fifty ended in another state."}, "notes": ["A learned potential took the relaxation's first steps, and DFT finished it. No distortion of lower symmetry was looked for, except any that an order of spins or orbitals brings, so the crystal may be unstable against one.", "The hull is built from a list of measured and predicted phases of these elements, in the same method. Most of those were relaxed by a learned potential and then loosely by DFT, which in a few left the potential's cell as it was.", "In our tests the cohesive energies of 22 transition metals missed by 0.4 eV per atom on average, and a compound carries its elements' errors in proportion.", "A label such as Mn1 counts that element's sites, in the structure's order.", "The formation energy is relative to bcc Na, antiferromagnetic δ-Mn (lower in r²SCAN than its usual form) and orthorhombic S₈.", "Its gap is called direct or indirect in the zone of the magnetic cell, which is twice as large as the crystal's primitive cell and folds its bands.", "r²SCAN can choose the wrong magnetic order, or give one to a crystal that really has none."], "caution": "Some of these results are doubtful; see the notes after them.", "values": {"formation_energy_eV_per_atom": -0.953, "energy_above_hull_meV_per_atom": 29, "cohesive_energy_eV_per_atom": 3.87, "band_gap_eV": 0.23, "gap_is_direct": false, "least_direct_gap_eV": 0.41, "density_g_per_cm3": 3.42, "volume_Å3_per_atom": 19.24, "magnetic_order": "antiferromagnetic", "kind_of_order_is_decided_in_this_method": true, "net_moment_μB_per_formula_unit": 0.0, "dimensions_of_bonding": 3, "is_polar": true, "nearest_neighbours_Å": {"Mn–S": 2.28, "Na–S": 3.0}, "neighbours": {"Na": "6 S at 3.00 to 3.16 Å [1 more S at 3.66 Å]", "Mn1 and Mn2": "6 S (5 at 2.34 to 2.50 and 1 at 3.26 to 3.29 Å) and 1 Mn at 3.17 to 3.19 Å", "Mn3": "6 S (5 at 2.30 to 2.54 and 1 at 2.91 Å) [MnS₆ octahedron, uneven bonds, angles 82 to 99°]", "Mn4": "6 S at 2.36 to 2.59 Å [MnS₆ octahedron, uneven bonds, angles 83 to 97°]", "Mn5": "6 S at 2.28 to 2.84 Å [MnS₆ octahedron, uneven bonds, angles 84 to 97°]", "S1": "4 Mn at 2.34 to 2.59 Å and 1 Na at 3.16 Å", "S2": "4 Mn at 2.34 to 2.57 Å", "S3": "5 Mn (3 at 2.35 to 2.38, 1 at 2.84 and 1 at 3.29 Å)", "S4 and S5": "3 Mn at 2.30 to 2.60 Å and 2 Na at 3.02 to 3.13 Å", "S6": "3 Mn (2 at 2.37 and 1 at 2.47 Å) and 1 Na at 3.00 Å", "S7": "3 Mn (1 at 2.28, 1 at 2.33 and 1 at 2.54 Å)", "S8": "5 Mn (3 at 2.34 to 2.38 and 2 at 2.91 to 3.26 Å)"}, "shortest_distances_of_other_pairs_Å": {"Na–Na": 3.7, "Na–Mn": 3.76}, "lowest_mixture_of_other_formulas": [{"formula": "MnS2", "space_group": "P-3m1", "share_of_atoms": 0.429, "formation_energy_eV_per_atom": -0.782, "structure_is_by_analogy": true}, {"formula": "MnS", "space_group": "F-43m", "share_of_atoms": 0.286, "formation_energy_eV_per_atom": -1.12, "structure_is_from": "the Materials Project"}, {"formula": "NaMnS2", "space_group": "Pmn2_1", "share_of_atoms": 0.286, "formation_energy_eV_per_atom": -1.146, "structure_is_by_analogy": true}], "energy_above_that_mixture_meV_per_atom": 29}, "structure": {"cell": {"a": 3.701, "b": 8.567, "c": 8.908, "alpha": 106.08, "beta": 94.61, "gamma": 93.8}, "sites": [["Na", "1a", 0, 0, 0], ["Mn", "1a", 0.0852, 0.5099, 0.7423], ["Mn", "1a", 0.1774, 0.4193, 0.3459], ["Mn", "1a", 0.3446, 0.8069, 0.4625], ["Mn", "1a", 0.6316, 0.4673, 0.0457], ["Mn", "1a", 0.8973, 0.126, 0.6276], ["S", "1a", 0.034, 0.3168, 0.8829], ["S", "1a", 0.2233, 0.6147, 0.2083], ["S", "1a", 0.323, 0.3044, 0.5527], ["S", "1a", 0.4392, 0.9812, 0.7131], ["S", "1a", 0.603, 0.2719, 0.19], ["S", "1a", 0.6557, 0.6558, 0.8952], ["S", "1a", 0.8133, 0.9484, 0.3814], ["S", "1a", 0.9319, 0.6211, 0.5348]], "relaxed_in": "r²SCAN", "before_relaxation": {"source": "a calculated one from the Alexandria database", "space_group": "C2/m", "cell": {"a": 17.601, "b": 3.369, "c": 8.235, "beta": 105.73}, "sites": [["Na", "2a", 0, 0, 0], ["Mn", "2d", 0, 0.5, 0.5], ["Mn", "4i", 0.1553, 0, 0.4807], ["Mn", "4i", 0.2053, 0, 0.836], ["S", "4i", 0.0738, 0, 0.6638], ["S", "4i", 0.261, 0, 0.3421], ["S", "4i", 0.3318, 0, 0.0074], ["S", "4i", 0.4198, 0, 0.6878]]}}, "notes_on_the_results": {"notes": ["The crystal's relaxation began in space group C2/m with 14 atoms in the primitive cell, and didn't keep that symmetry.", "Through its 6 S, Na shares a face with 1 Mn, edges with 2 Na and 3 Mn, and corners with 10 Mn. Through its 6 S, each Mn shares faces with 0 to 1 Na and 0 to 1 Mn, edges with 0 to 2 Na and 4 to 6 Mn, and corners with 1 to 3 Na and 4 to 6 Mn (Mn–S–Mn 122 to 134°).", "The MnS in the mixture lies 45 meV per atom below its usual form, which is in space group Fm-3m (COD 9008675).", "Another structure of this formula, one from Alexandria in space group P-1, lies 8 meV per atom above the crystal.", "Calculated moments can open a gap as narrow as this crystal's in one that is really a metal, as r²SCAN's do in TaSe₂, though a real gap may also be wider."]}, "run_times": {"relaxation_and_ground_state": ["The learned potential PET-OMat, first guess at the structure, which DFT may not use (14 atoms): 9 s on 4 vCPUs (AMD EPYC).", "r²SCAN single point, 9 runs (spin-polarised): from 3 s (28 atoms, 75 k-points, light settings) to 5 s (14 atoms, 60 k-points) on one H100 GPU, summing to 30 s.", "r²SCAN single point, 40 runs (spin-polarised): from 15 s (14 atoms, 150 k-points, light settings) to 3.3 min (14 atoms, 480 k-points) on 4 vCPUs, summing to 31 min.", "r²SCAN single point, 16 runs (spin-polarised): from 6 s (28 atoms, 75 k-points, light settings) to 3.0 min (28 atoms, 240 k-points) on 16 vCPUs (AMD EPYC), summing to 12 min.", "r²SCAN relaxation, 8 runs (spin-polarised): from 3 s (14 atoms, 192 k-points, 2 steps) to 8 s (28 atoms, 80 k-points, 12 steps) on one H100 GPU, summing to 40 s.", "r²SCAN relaxation, 8 runs (spin-polarised): from 13 s (28 atoms, 36 k-points, 2 steps) to 2.7 min (28 atoms, 80 k-points, 6 steps) on 16 vCPUs, summing to 8.3 min.", "r²SCAN relaxation (14 atoms, 192 k-points, spin-polarised, 6 steps): 1.8 min on 4 vCPUs (Intel Xeon 6975P-C).", "r²SCAN single point, 27 runs (spin-polarised): from 33 s (14 atoms, 64 k-points, light settings) to 9.0 min (28 atoms, 80 k-points) on 4 vCPUs (Intel Xeon), summing to 50 min.", "r²SCAN relaxation, 2 runs (28 atoms, 42 k-points, spin-polarised): 2.6 min (2 steps) and 4.0 min (6 steps) on 16 vCPUs (Intel Xeon).", "r²SCAN single point with band energies, 2 runs (28 atoms, 80 k-points, spin-polarised): 3.9 min (bands at 82 k-points) and 8.8 min (bands at 185 k-points) on 16 vCPUs (Intel Xeon).", "r²SCAN single point with band energies (28 atoms, 80 k-points, bands at 15 k-points, spin-polarised): 4.9 min on 4 vCPUs (Intel Xeon).", "Together these used 17 vCPU-hours and 70 s of an H100."]}}